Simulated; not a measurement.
{"formula": "YZrSb", "space_group": "I4/mmm", "property": "shifts of the vibrations at Γ with pressure", "method": {"name": "harmonic modes at Γ, from force constants by displacements in r²SCAN+rVV10, in cells with 2% less and more volume, with the shape and atoms relaxed, in the same magnetic order", "program": "The DFT code, with our own scripts for the modes and their slopes", "known_error": "In our only test on a metal, Sb, the slope was nearly twice the measured one, while in 14 insulators without moments, half of 62 measured slopes, all under 10 cm⁻¹ per GPa, were met within 0.4."}, "notes": ["A Grüneisen parameter is −d ln ν/d ln V, and a slope is that times the frequency over the bulk modulus, both at zero pressure and 0 K.", "In our tests, two codes' Grüneisen parameters differed by up to 0.15 for lines above 170 cm⁻¹, and mostly by up to 0.4 for those from 90 to 150, and none under 90 was compared. For a line near 90 cm⁻¹ that pressure softens fast, they were −5.9 and −4.4.", "In our tests on 20 non-magnetic metals in r²SCAN, 1.5 times the k-points along each axis changed the highest line's Grüneisen parameter by 3% or less in 18, and by 10 and 14% in the other two.", "The k-points can move a metal's low modes far: in our tests a denser mesh raised one by half in one metal, and made a large imaginary one real in another.", "The values leave out spin–orbit coupling.", "The remaining notes are on the crystal's structure and ground state.", "A real form can lie above another if it is made at high pressure or temperature. DFT can also misrank two forms, as r²SCAN puts rutile above anatase, and hcp Co above bcc."], "caution": "Some of these results are doubtful; see the notes after them.", "values": {"highest_mode_slope_cm-1_per_GPa": 2.2, "highest_mode_gruneisen_parameter": 0.84, "least_gruneisen_parameter_of_modes_from_50_cm-1": null, "modes": [{"frequency_cm-1": 85, "symmetry": "Eg", "allowed_in": "Raman", "gruneisen_parameter": 0.4, "slope_cm-1_per_GPa": 0.4, "kinetic_energy_and_motion": "Sb 61%, Y 39%"}, {"frequency_cm-1": 120, "symmetry": "A1g", "allowed_in": "Raman", "gruneisen_parameter": null, "slope_cm-1_per_GPa": null, "kinetic_energy_and_motion": "Sb 71%, Y 29%"}, {"frequency_cm-1": 122, "symmetry": "Eu", "allowed_in": "infrared", "gruneisen_parameter": 1.2, "slope_cm-1_per_GPa": 1.8, "kinetic_energy_and_motion": "Zr 69%, Y 21%"}, {"frequency_cm-1": 150, "symmetry": "A2u", "allowed_in": "infrared", "gruneisen_parameter": 1.8, "slope_cm-1_per_GPa": 3.3, "kinetic_energy_and_motion": "Y 68%, Zr 24%"}, {"frequency_cm-1": 150, "symmetry": "B2u", "allowed_in": "neither Raman nor infrared", "gruneisen_parameter": null, "slope_cm-1_per_GPa": null, "kinetic_energy_and_motion": "Zr 100%; stretches Zr–Sb"}, {"frequency_cm-1": 155, "symmetry": "A1g", "allowed_in": "Raman", "gruneisen_parameter": 2.5, "slope_cm-1_per_GPa": 4.6, "kinetic_energy_and_motion": "Y 71%, Sb 29%; stretches Y–Sb"}, {"frequency_cm-1": 175, "symmetry": "A2u", "allowed_in": "infrared", "gruneisen_parameter": 1.48, "slope_cm-1_per_GPa": 3.1, "kinetic_energy_and_motion": "Sb 52%, Zr 45%; stretches Zr–Sb"}, {"frequency_cm-1": 177, "symmetry": "Eu", "allowed_in": "infrared", "gruneisen_parameter": 1.62, "slope_cm-1_per_GPa": 3.5, "kinetic_energy_and_motion": "Y 48%, Sb 45%; stretches Y–Sb"}, {"frequency_cm-1": 182, "symmetry": "Eg", "allowed_in": "Raman", "gruneisen_parameter": 1.94, "slope_cm-1_per_GPa": 4.3, "kinetic_energy_and_motion": "Y 61%, Sb 39%; stretches Y–Sb"}, {"frequency_cm-1": 220, "symmetry": "Eu", "allowed_in": "infrared", "gruneisen_parameter": 0.84, "slope_cm-1_per_GPa": 2.2, "kinetic_energy_and_motion": "Zr 94%; stretches Zr–Sb"}], "bulk_modulus_GPa": 82, "percent_change_of_axes_for_1_percent_of_volume": {"a": 0.34, "c": 0.31}}, "structure": {"cell": {"a": 4.261, "c": 16.618}, "sites": [["Y", "4e", 0, 0, 0.177], ["Zr", "4c", 0, 0.5, 0], ["Sb", "4e", 0, 0, 0.3676]], "relaxed_in": "r²SCAN+rVV10", "starting_structure": "a calculated one from the Materials Project"}, "ground_state": {"method": "r²SCAN+rVV10", "program": "dft", "energy_above_hull_meV_per_atom": 14, "magnetic_order": "ferromagnetic", "kind_of_order_is_decided_in_this_method": false}, "notes_on_the_results": {"notes": ["The lines at 120 and 150 cm⁻¹ move too unevenly on the two sides to have a single slope. Squeezing and stretching give Grüneisen parameters of 3.75 and 1.03 at 120 cm⁻¹; 2.72 and 0.91 at 150 cm⁻¹. Any other figure for such a line is the mean of the two sides', and counts as no value.", "If it's really a metal, free electrons largely hide the infrared lines.", "In its harmonic spectrum, by frozen waves, a mode at Γ or on the zone's boundary is too soft, beside the calculation's noise, to be sure of its frequency or that it's real.", "The remaining notes are on the crystal's structure and ground state.", "The crystal lies 14 meV per atom above another structure of this formula, one from OQMD in space group P4/nmm.", "The magnetic order is undecided, since the lowest states are too close to rank with confidence. DFT often gives a metal weak moments that the real one lacks, so this one's may not be real."]}, "run_times": {"this_property": ["r²SCAN+rVV10 relaxation in a fixed cell, 5 runs (6 atoms, 576 k-points, spin-polarised): from 17 s (2 steps) to 22 s (3 steps) on 16 vCPUs (AMD EPYC), summing to 95 s.", "r²SCAN+rVV10 finite-difference Γ-point phonons with their ground state, 3 runs (6 atoms, 576 k-points, spin-polarised): 4.9 to 5.3 min each on 16 vCPUs (AMD EPYC), summing to 15 min.", "Together these used 4.5 vCPU-hours."]}}